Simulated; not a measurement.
{"formula": "NiMnSe4", "space_group": "P2/m", "property": "electric field gradients and quadrupole couplings", "method": {"name": "r²SCAN+rVV10", "program": "our DFT code", "known_error": "In our tests on 74 crystals, none a known magnet or with a U, 83 quadrupole couplings lay typically 10% from the measured ones, but small ones can be far off, and in four salts with nearly degenerate d orbitals Fe's Mössbauer splittings were mostly 1.6 to 3 times too large."}, "notes": ["The gradients are for atoms at rest. Vzz is the tensor's principal value of largest size. A coupling is the size of eQVzz/h, for the isotope's tabulated quadrupole moment Q (Stone, IAEA, INDC(NDS)-0833, 2021). A site's number counts its element's sites in the structure's order.", "The gradient at Ni is less sure than the known error says. In our repeats of gradients over 0.3 × 10²¹ V/m² that passed our other checks, our DFT code's and VASP's sizes differed by over a quarter at 17 of 48 sites of Ni and 12 of 44 of Ir, against 4% of all others.", "The gradients are those of the magnetic state, whose order, uneven filling of the orbitals or slight distortion can give a site a gradient or an asymmetry that the structure's symmetry forbids. Where it makes a site's atoms differ, the largest is given. An NQR line leaves out the hyperfine field of that order, which would split it.", "The remaining notes are on the crystal's structure and ground state.", "Without a U, r²SCAN+rVV10 can turn an insulating sulfide or selenide with moments into a metal, as r²SCAN did GaV₄S₈ in our tests, though most such metals had no gap in HSE06 either.", "r²SCAN+rVV10 can give a metal moments that are too large, or that the real one lacks, and can choose the wrong order."], "caution": "Some of these results are doubtful; see the notes after them.", "values": {"sites": {"Ni": {"Vzz_1e21_V_per_m2": 0.44, "asymmetry": 0.53, "isotope": "61Ni", "quadrupole_coupling_size_MHz": 1.73, "highest_NQR_line_MHz": 0.905}, "Mn": {"Vzz_1e21_V_per_m2": -1.2, "asymmetry": 0.75, "Vzz_axis": "along c", "isotope": "55Mn", "quadrupole_coupling_size_MHz": 9.59, "highest_NQR_line_MHz": 2.64}, "Se1": {"Vzz_1e21_V_per_m2": 10.1, "asymmetry": 0.25}, "Se2": {"Vzz_1e21_V_per_m2": -9.78, "asymmetry": 0.58}}}, "structure": {"cell": {"a": 5.348, "b": 3.559, "c": 6.16, "beta": 90.33}, "sites": [["Ni", "1a", 0, 0, 0], ["Mn", "1f", 0, 0.5, 0.5], ["Se", "2m", 0.2529, 0, 0.328], ["Se", "2n", 0.2374, 0.5, 0.8439]], "relaxed_in": "r²SCAN+rVV10", "starting_structure": "a calculated one from the Alexandria database"}, "ground_state": {"method": "r²SCAN+rVV10", "program": "our DFT code", "energy_above_hull_meV_per_atom": 35, "magnetic_order": "ferromagnetic", "kind_of_order_is_decided_in_this_method": false}, "notes_on_the_results": {"notes": ["By Löwdin's projections, Mn's d orbitals hold 5.45 electrons, and dxy + dx²−y² − (dxz + dyz)/2 − dz² is +0.01, with z along the axis of Vzz. These counts move charge from anions to cations, so they compare only between sites with like neighbours, and to about 0.03 electron. A positive imbalance makes Vzz more positive, but uneven p orbitals, which aren't counted, often outweigh it.", "At Ni, Se1 and Se2, a coarser mesh of k-points may change the gradient by up to a quarter, or by 0.04 × 10²¹ V/m² where it is small.", "The remaining notes are on the crystal's structure and ground state.", "The magnetic order is undecided, since the lowest states are too close to rank with confidence."]}, "run_times": {"this_property": ["Our DFT code, r²SCAN+rVV10 single point with electric field gradients, 2 runs (6 atoms, spin-polarised): 1.8 min (1,512 k-points) and 3.1 min (3,366 k-points) on 16 vCPUs (AMD EPYC).", "Our DFT code, r²SCAN+rVV10 single point (6 atoms, 720 k-points, spin-polarised): 55 s on 16 vCPUs (AMD EPYC).", "Together these used 93 vCPU-minutes."]}}